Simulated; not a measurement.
{"material": "amorphous B₆₁Si₂₀C₁₄N₅ at 2.102 g/cm³", "family": "covalent amorphous films", "design": {"base": "B", "second": "N", "second_percent": 5, "third": "C", "third_percent": 14, "fourth": "Si", "fourth_percent": 20, "packing": 82}, "nominal_atomic_percent": {"B": 61.0, "C": 14.0, "N": 5.0, "Si": 20.0}, "method": "One cell of this glass, which learned potentials quenched from the melt and DFT then relaxed. One cell's values scatter about the glass's. Springs hindered gas molecules from forming while it was hot, and where there is Si they also hinder any O from bonding to C or H. The density is an input. So fast a quench leaves far more dangling bonds than a real film has, and the composition may really crystallise or unmix. VASP then calculated the cells in r²SCAN+rVV10 at one k-point, without spin. A cell counts as relaxed if no force is over 0.15 eV/Å. A learned potential proposes how the ions follow a strain or a field, and directions in which it slides are pinned. That can leave one cell's modulus a fifth too high. The moduli are Voigt's averages, an upper bound. Neighbours are counted within 0.4 Å of the sum of their covalent radii but not across four-membered rings, and their means are over the atoms other than hydrogen. The mean bond length averages each kind of bond's median, and leaves out bonds to hydrogen. The formation energy is from the elements' crystals and molecules, whose runs had their own cutoff and k-meshes, with no correction. The electrons' responses are plain r²SCAN's. The spectrum is of independent electrons on a finer mesh, with the empty bands raised by HSE06's shift. The index is at 633 nm, from ε∞ in a finite field, with that spectrum's dispersion. A defect's absorption can pull a cell's index below √ε∞.", "check_against_measurements": {"summary": "Against measurements on deposited films, at their measured densities, this method's mean error, and its root-mean-square error in a change, were: Young's modulus 15% high and 31% (9 cases, and 4 with no value); index 31% high and 76% (10 cases, and 7 with no value); dielectric constant κ 4% low and 23% (13 cases, and 1 with no value). Over amorphous materials of all sorts, they were 1% high and 2% for 50 bond lengths, and 1% high and 13% for 53 coordination numbers. The index did no better than predicting no change. No formation energy or thermal conductivity was compared.", "properties": {"Young's modulus": {"bar": "missed, with an error in a change of 31%, against a bar of 22% and 143% for predicting no change", "least_change_taken_as_resolved": "37%"}, "dielectric constant κ": {"bar": "missed, with an error in a change of 23%, against a bar of 15% and 40% for predicting no change", "least_change_taken_as_resolved": "27%"}, "mean bond length": {"bar": "missed, with an error in a change of 2.7% among films, against a bar of 2% and 22% for predicting no change", "least_change_taken_as_resolved": "4%"}, "mean coordination number": {"bar": "missed, with an error in a change of 13% (15% among films), against a bar of 10% and 69% for predicting no change", "least_change_taken_as_resolved": "17%"}}, "failed": {"refractive index": "an error in a change of 76%, against a bar of 3.5% and 18% for predicting no change"}}, "atoms_in_the_cell": {"B": 61, "C": 14, "N": 5, "Si": 20}, "density_g_per_cm3": 2.102, "youngs_modulus_gpa": 181.618, "mean_coordination": 4.48, "mean_bond_length_angstrom": 1.825, "formation_energy_ev_per_atom": 0.228, "pressure_gpa": -6.114, "bulk_modulus_gpa": 104.704, "shear_modulus_gpa": 74.993, "hse06_gap_between_levels_at_gamma_ev": 0.632, "failures": ["It gave no response to a field. Its ε∞ was very uneven or far too large, as a level in the gap can make it, and is left out."], "structure_from_the_learned_potential": {"cubic_cell_side_angstrom": 10.485, "positions_angstrom": {"B": [[7.776, 7.129, 9.03], [0.215, 7.654, 9.56], [0.702, 9.345, 1.496], [9.3, 3.236, 8.693], [5.185, 7.27, 3.321], [3.268, 6.465, 9.202], [2.481, 6.955, 1.553], [5.159, 4.19, 0.276], [8.225, 3.175, 1.151], [6.701, 0.803, 2.727], [6.639, 9.758, 3.425], [10.068, 4.184, 7.438], [4.942, 9.838, 7.367], [8.073, 1.455, 5.596], [3.41, 3.971, 0.649], [2.034, 7.686, 9.68], [8.342, 9.406, 0.245], [9.887, 8.324, 0.694], [0.028, 4.419, 2.733], [6.4, 4.328, 7.929], [2.989, 5.34, 1.643], [2.21, 8.56, 0.795], [9.764, 9.167, 9.624], [9.378, 8.007, 8.354], [1.021, 0.429, 2.178], [3.61, 5.27, 8.048], [4.738, 3.986, 3.149], [3.284, 10.399, 3.688], [8.103, 9.009, 9.003], [4.712, 9.643, 5.781], [2.702, 9.387, 9.834], [10.397, 1.778, 2.309], [5.946, 4.286, 1.859], [4.85, 1.391, 8.046], [5.377, 5.669, 2.735], [1.624, 3.306, 6.131], [8.491, 5.746, 10.238], [3.592, 8.801, 6.937], [8.366, 4.063, 10.017], [8.316, 1.778, 8.932], [7.093, 6.722, 0.286], [6.925, 8.382, 10.172], [8.655, 6.671, 1.207], [3.72, 8.389, 1.866], [9.559, 6.367, 8.933], [10.061, 6.492, 0.218], [4.796, 3.958, 7.769], [4.074, 5.624, 0.128], [7.587, 3.313, 8.611], [8.13, 5.265, 2.933], [7.692, 8.096, 1.289], [8.179, 7.116, 2.795], [4.269, 6.637, 1.745], [4.521, 3.035, 1.537], [5.689, 5.808, 0.863], [3.481, 8.339, 8.608], [7.324, 2.594, 10.181], [6.185, 3.675, 9.51], [6.801, 8.21, 2.866], [6.765, 6.562, 3.642], [5.251, 0.377, 3.477]], "C": [[5.478, 0.168, 8.533], [4.092, 7.968, 4.286], [4.328, 0.398, 4.792], [4.284, 2.505, 7.308], [2.422, 0.906, 2.786], [3.793, 9.586, 0.73], [3.285, 3.889, 2.4], [3.301, 8.825, 3.382], [9.301, 2.016, 1.302], [0.35, 2.971, 3.241], [3.966, 8.029, 5.687], [7.753, 0.258, 6.267], [7.423, 3.935, 2.327], [9.513, 5.101, 3.745]], "N": [[0.206, 3.63, 6.139], [5.265, 3.176, 4.321], [8.256, 2.572, 4.843], [9.904, 5.597, 7.633], [2.536, 2.856, 5.09]], "Si": [[7.348, 7.081, 5.545], [1.494, 8.129, 2.898], [7.872, 0.858, 0.971], [6.71, 6.242, 7.593], [6.858, 2.685, 3.649], [2.632, 3.517, 7.893], [9.771, 3.509, 4.666], [4.177, 2.24, 5.378], [10.269, 2.055, 10.158], [0.864, 10.339, 10.083], [1.72, 3.518, 10.084], [0.855, 5.241, 1.022], [5.052, 9.234, 9.796], [4.043, 0.878, 1.739], [6.93, 9.397, 5.381], [7.533, 0.194, 8.077], [2.143, 2.684, 3.382], [4.515, 6.899, 7.266], [9.837, 6.94, 4.164], [9.618, 7.023, 6.584]]}}, "structure_relaxed_by_dft": {"cubic_cell_side_angstrom": 10.485, "positions_angstrom": {"B": [[7.796, 7.088, 9.013], [0.212, 7.596, 9.564], [0.699, 9.253, 1.509], [9.33, 3.182, 8.758], [5.135, 7.339, 3.331], [3.299, 6.377, 9.187], [2.269, 6.742, 1.769], [5.132, 4.209, 0.254], [8.261, 3.155, 1.163], [6.515, 0.749, 2.448], [6.565, 9.752, 3.414], [10.054, 4.123, 7.467], [4.953, 9.874, 7.277], [8.037, 1.435, 5.569], [3.421, 3.939, 0.65], [2.068, 7.668, 9.629], [8.344, 9.382, 0.199], [9.842, 8.271, 0.702], [0.035, 4.389, 2.724], [6.371, 4.282, 8.0], [3.004, 5.306, 1.718], [1.836, 8.108, 0.803], [9.813, 9.121, 9.611], [9.393, 7.96, 8.345], [1.095, 0.402, 2.101], [3.577, 5.208, 8.016], [4.754, 4.09, 3.122], [3.312, 0.011, 3.69], [8.149, 8.994, 8.966], [4.789, 10.47, 5.878], [2.736, 9.297, 10.14], [10.432, 1.709, 2.31], [5.949, 4.307, 1.822], [4.853, 1.107, 7.667], [5.393, 5.749, 2.648], [1.599, 3.363, 6.126], [8.473, 5.704, 10.231], [3.701, 8.696, 7.01], [8.419, 4.021, 10.07], [8.298, 1.747, 8.856], [7.091, 6.696, 0.242], [6.956, 8.345, 10.124], [8.647, 6.65, 1.208], [3.954, 8.568, 1.941], [9.559, 6.308, 8.945], [10.037, 6.431, 0.206], [4.739, 3.924, 7.776], [4.01, 5.603, 0.158], [7.598, 3.326, 8.684], [8.16, 5.284, 2.867], [7.689, 8.083, 1.237], [8.153, 7.111, 2.791], [4.207, 6.723, 1.746], [4.577, 3.081, 1.561], [5.679, 5.833, 0.841], [3.471, 8.224, 8.698], [7.323, 2.504, 10.155], [6.204, 3.62, 9.572], [6.817, 8.25, 2.794], [6.737, 6.606, 3.621], [5.544, 0.635, 3.687]], "C": [[5.555, 0.091, 8.548], [4.094, 7.968, 4.386], [4.34, 0.755, 4.689], [4.31, 2.48, 7.255], [2.516, 0.944, 2.704], [4.031, 9.677, 0.782], [3.312, 3.896, 2.419], [3.322, 8.929, 3.451], [9.292, 1.972, 1.343], [0.336, 2.934, 3.222], [3.829, 7.926, 5.727], [7.68, 0.247, 6.214], [7.418, 3.934, 2.303], [9.518, 5.099, 3.742]], "N": [[0.17, 3.593, 6.154], [5.305, 3.403, 4.36], [8.22, 2.575, 4.826], [9.883, 5.538, 7.639], [2.508, 3.027, 5.044]], "Si": [[7.273, 7.09, 5.525], [1.603, 8.203, 2.969], [7.86, 0.829, 0.868], [6.699, 6.197, 7.58], [6.835, 2.805, 3.698], [2.609, 3.473, 7.914], [9.763, 3.5, 4.654], [4.143, 2.521, 5.361], [10.345, 2.011, 10.226], [0.901, 10.351, 10.103], [1.726, 3.516, 10.131], [0.844, 5.228, 1.043], [5.111, 9.216, 9.792], [4.208, 0.962, 1.641], [6.671, 9.419, 5.435], [7.481, 0.148, 8.052], [2.146, 2.709, 3.35], [4.46, 6.778, 7.276], [9.796, 6.923, 4.194], [9.619, 6.963, 6.571]]}}, "run_times": ["melt and quenches on learned NEPs in LAMMPS, and an anneal on PET-MAD-S 1.6, 6 runs (100 atoms): 3,535 to 5,579 s each on 4 vCPUs (AMD EPYC, Intel Xeon).", "r²SCAN+rVV10 relaxation in VASP, 6 runs (100 atoms): 476 to 1,364 s each on 16 vCPUs (AMD EPYC, Intel Xeon).", "r²SCAN response to a field in VASP, with no result, 2 runs: 42 to 3,054 s each on 16 vCPUs (AMD EPYC, Intel Xeon).", "r²SCAN+rVV10 elastic constants in VASP, 5 runs (100 atoms): 485 to 1,145 s each on 16 vCPUs (AMD EPYC, Intel Xeon).", "HSE06 levels in VASP, 4 runs (100 atoms): 92 to 257 s each on 16 vCPUs (AMD EPYC, Intel Xeon).", "r²SCAN optical spectrum in VASP, 4 runs (100 atoms): 318 to 451 s each on 16 vCPUs (AMD EPYC).", "r²SCAN response to a field in VASP, 2 runs (100 atoms): 1,029 to 1,574 s each on 16 vCPUs (AMD EPYC, Intel Xeon).", "r²SCAN response to a field in VASP (again, by damped steps, as the Born charges had missed their sum rule) (100 atoms): 3,950 s on 16 vCPUs (AMD EPYC).", "r²SCAN+rVV10 force constants in VASP, 2 runs (100 atoms): 477 to 557 s each on 16 vCPUs (AMD EPYC, Intel Xeon).", "r²SCAN+rVV10 elastic constants in VASP, with no result: 274 s on 16 vCPUs (Intel Xeon)."]}